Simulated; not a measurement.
{"material": "Pd₁₃Pb₉", "family": "compounds of solder joints and wire bonds", "design": {"compound": "Pd13Pb9", "pad": "Pd", "solder": "Pb"}, "formula": "Pd13Pb9", "started_from": "a measured structure of the plain compound (Journal of the Less-Common Metals 71, 29, 1980; Crystallography Open Database 1522494)", "space_group_of_that_start": "C2/c", "method": "r²SCAN, at 0 K, with the cell and atoms relaxed and without spin–orbit coupling. Most runs of bands are", "check_against_measurements": {"summary": "For plain compounds the change of volume passed its check against diffraction, where differences between two missed by 1.6 percentage points (root mean square, 106 crystals), or 2.1 for those of Fe and Co (19). Differences in the heat missed calorimetry's by 11 kJ for each mole of atoms on 44 crystals, and by 9 on 8 of Fe and Co. Young's modulus was compared with measurements on 15, one of them calculated in another structure, while Fe₃Al, tried later, gave no value. The energy above rivals is unchecked.", "properties": {"change of volume": {"bar": "met", "least_change_taken_as_resolved": "2.2 percentage points"}, "heat of reaction": {"bar": "missed, with an error in a change of 11 kJ for each mole of atoms, against a bar of 8 and 27 for predicting no change", "least_change_taken_as_resolved": "11.1 kJ/mol of atoms"}, "Young's modulus": {"bar": "missed, with an error in a ratio of a factor of 1.33, against a bar of 1.22 and 1.58 for predicting no change", "least_change_taken_as_resolved": "34%"}}}, "warnings": "The compound is in the lowest of the ordered structures that were tried, which isn't always the one that is known, and it may form only when hot or under pressure. Most measured compounds of Cu, Ni, Fe and Co give out more heat than is calculated, so a positive heat needn't mean that one doesn't form. The rivals are the elements and a list of binary compounds, calculated in the same way, with no solid solutions or ternary compounds. Phonons aren't tested.", "volume_change_on_forming_from_the_solid_elements_percent": -10.87, "heat_of_formation_kJ_per_mole_of_atoms": -27.23, "energy_above_its_rivals_kJ_per_mole_of_atoms": 0.95, "rivals_lowest_mixture_by_shares_of_the_atoms": {"Pd5Pb3": 0.883, "PdPb2": 0.117}, "largest_move_of_an_atom_on_relaxing_angstrom": 0.06, "largest_strain_of_the_cells_shape_percent": 0.1, "passes_the_test_of_stability": true, "test_of_stability": "On relaxing, no atom moves by over 0.6 Å and the cell's shape strains by at most 12%. The crystal also lies at most 5 kJ for each mole of atoms above its rivals, or, if the compound without additives already lies above its own rivals, at most 5 kJ more than that.", "volume_cubic_angstrom_per_atom": 19.222, "density_g_per_cm3": 12.755, "structure_before_relaxing": {"cell_angstrom": [[7.8015, -4.53, 0.0], [7.8015, 4.53, 0.0], [-7.7999, 0.0, 11.5161]], "symbols": ["Pd", "Pd", "Pd", "Pd", "Pd", "Pd", "Pd", "Pd", "Pd", "Pd", "Pd", "Pd", "Pd", "Pd", "Pd", "Pd", "Pd", "Pd", "Pd", "Pd", "Pd", "Pd", "Pd", "Pd", "Pd", "Pd", "Pb", "Pb", "Pb", "Pb", "Pb", "Pb", "Pb", "Pb", "Pb", "Pb", "Pb", "Pb", "Pb", "Pb", "Pb", "Pb", "Pb", "Pb"], "fractional_positions": [[0.8749, 0.1251, 0.25], [0.1251, 0.8749, 0.75], [0.6322, 0.4012, 0.1243], [0.3678, 0.5988, 0.8757], [0.5988, 0.3678, 0.3757], [0.4012, 0.6322, 0.6243], [0.8931, 0.1589, 0.6405], [0.1069, 0.8411, 0.3595], [0.8411, 0.1069, 0.8595], [0.1589, 0.8931, 0.1405], [0.9993, 0.2361, 0.5009], [0.0007, 0.7639, 0.4991], [0.7639, 0.0007, 0.9991], [0.2361, 0.9993, 0.0009], [0.7554, 0.4804, 0.9936], [0.2446, 0.5196, 0.0064], [0.5196, 0.2446, 0.5064], [0.4804, 0.7554, 0.4936], [0.8425, 0.5961, 0.8701], [0.1575, 0.4039, 0.1299], [0.4039, 0.1575, 0.6299], [0.5961, 0.8425, 0.3701], [0.8751, 0.6229, 0.2483], [0.1249, 0.3771, 0.7517], [0.3771, 0.1249, 0.2517], [0.6229, 0.8751, 0.7483], [0.3765, 0.6235, 0.25], [0.6235, 0.3765, 0.75], [0.9746, 0.2282, 0.1174], [0.0254, 0.7718, 0.8826], [0.7718, 0.0254, 0.3826], [0.2282, 0.9746, 0.6174], [0.7512, 0.5078, 0.6181], [0.2488, 0.4922, 0.3819], [0.4922, 0.2488, 0.8819], [0.5078, 0.7512, 0.1181], [0.8297, 0.4907, 0.3749], [0.1703, 0.5093, 0.6251], [0.5093, 0.1703, 0.1251], [0.4907, 0.8297, 0.8749], [0.0817, 0.2527, 0.8861], [0.9183, 0.7473, 0.1139], [0.7473, 0.9183, 0.6139], [0.2527, 0.0817, 0.3861]]}, "structure_after_relaxing": {"cell_angstrom": [[7.9111, -4.5865, -0.0004], [7.9111, 4.5865, -0.0004], [-7.91, -0.0, 11.655]], "symbols": ["Pd", "Pd", "Pd", "Pd", "Pd", "Pd", "Pd", "Pd", "Pd", "Pd", "Pd", "Pd", "Pd", "Pd", "Pd", "Pd", "Pd", "Pd", "Pd", "Pd", "Pd", "Pd", "Pd", "Pd", "Pd", "Pd", "Pb", "Pb", "Pb", "Pb", "Pb", "Pb", "Pb", "Pb", "Pb", "Pb", "Pb", "Pb", "Pb", "Pb", "Pb", "Pb", "Pb", "Pb"], "fractional_positions": [[0.87761, 0.12239, 0.25], [0.12239, 0.87761, 0.75], [0.63302, 0.3985, 0.12455], [0.36698, 0.6015, 0.87545], [0.6015, 0.36698, 0.37545], [0.3985, 0.63302, 0.62455], [0.89689, 0.15743, 0.64012], [0.10311, 0.84257, 0.35988], [0.84257, 0.10311, 0.85988], [0.15743, 0.89689, 0.14012], [1.00066, 0.2408, 0.50097], [-0.00066, 0.7592, 0.49903], [0.7592, -0.00066, 0.99903], [0.2408, 1.00066, 0.00097], [0.75637, 0.47958, 0.99415], [0.24363, 0.52042, 0.00585], [0.52042, 0.24363, 0.50585], [0.47958, 0.75637, 0.49415], [0.83974, 0.60222, 0.87031], [0.16026, 0.39778, 0.12969], [0.39778, 0.16026, 0.62969], [0.60222, 0.83974, 0.37031], [0.88078, 0.61562, 0.24825], [0.11922, 0.38438, 0.75175], [0.38439, 0.11922, 0.25175], [0.61562, 0.88078, 0.74825], [0.37667, 0.62333, 0.25], [0.62333, 0.37667, 0.75], [0.97215, 0.22592, 0.11422], [0.02785, 0.77408, 0.88578], [0.77408, 0.02785, 0.38578], [0.22592, 0.97215, 0.61422], [0.74777, 0.50906, 0.61869], [0.25223, 0.49094, 0.38131], [0.49094, 0.25223, 0.88131], [0.50906, 0.74777, 0.11869], [0.82944, 0.4891, 0.37348], [0.17056, 0.5109, 0.62652], [0.5109, 0.17056, 0.12652], [0.4891, 0.82944, 0.87348], [0.07648, 0.25646, 0.88623], [0.92352, 0.74354, 0.11377], [0.74354, 0.92352, 0.61377], [0.25646, 0.07648, 0.38623]]}, "hill_moduli_GPa": {"young": 61.1, "bulk": 104.9, "shear": 21.8}, "elastic_constants_in_the_relaxed_structures_axes_GPa": [[136.7, 93.7, 83.2, 0.0, -2.3, 0.0], [93.7, 138.2, 83.1, 0.0, 2.7, 0.0], [83.2, 83.1, 149.6, 0.0, 2.4, 0.0], [0.0, 0.0, 0.0, 20.1, 0.0, 0.3], [-2.3, 2.7, 2.4, 0.0, 19.1, 0.0], [0.0, 0.0, 0.0, 0.3, 0.0, 17.9]], "elasticity": "Voigt order xx, yy, zz, yz, xz, xy, with engineering shears, from stresses under strains of about 1% with the atoms relaxed. The moduli are Hill's means for random grains.", "unchecked_band_gap_on_the_k_mesh_eV_negative_for_an_overlap": {"r²SCAN": -0.19, "HSE06 (r²SCAN's plus their difference on a coarser mesh)": -0.26}, "run_times": ["r²SCAN relaxation of the cell (44 atoms): 746 s on 16 vCPUs (AMD EPYC).", "r²SCAN relaxation of the cell (44 atoms): 566 s on 60 vCPUs (AMD EPYC).", "r²SCAN relaxation in a strained cell, 10 runs (44 atoms): 493 to 2,905 s each on 60 vCPUs (AMD EPYC, Intel Xeon).", "r²SCAN bands in the DFT code (44 atoms): 170 s on 60 vCPUs (Intel Xeon).", "r²SCAN bands in the DFT code (44 atoms): 30 s on 16 vCPUs (AMD EPYC).", "HSE06 bands in the DFT code (44 atoms): 839 s on 60 vCPUs (Intel Xeon)."]}